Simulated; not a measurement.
{"formula": "LaNiIn3", "space_group": "Pnma", "property": "electric field gradients and quadrupole couplings", "method": {"name": "r²SCAN", "program": "our DFT code", "known_error": "In our tests on 74 crystals, 83 quadrupole couplings of various elements lay typically 10% from the measured ones, and within 25% four times in five, though small ones can be far off."}, "notes": ["The gradients are for atoms at rest. Vzz is the tensor's principal value of largest size. A coupling is the size of eQVzz/h, for the isotope's tabulated quadrupole moment Q (Stone, IAEA, INDC(NDS)-0833, 2021). A site's number counts its element's sites in the structure's order.", "Spin–orbit coupling is left out, which can move the gradients at and beside In. In our tests it moved some heavy elements' by next to nothing, and Bi's in Bi₂Se₃ by over half.", "The gradient at Ni is less sure than the known error says. In our repeats of gradients over 0.3 × 10²¹ V/m² that passed our other checks, our DFT code's and VASP's sizes differed by over a quarter at 17 of 48 sites of Ni and 12 of 44 of Ir, against 4% of all others."], "caution": "Some of these results are doubtful; see the notes after them.", "structure": {"cell": {"a": 8.933, "b": 4.458, "c": 11.536}, "sites": [["La", "4c", 0.1881, 0.25, 0.0073], ["Ni", "4c", 0.0996, 0.25, 0.3544], ["In", "4c", 0.0581, 0.25, 0.5815], ["In", "4c", 0.3641, 0.25, 0.7169], ["In", "4c", 0.3791, 0.25, 0.2915]], "relaxed_in": "r²SCAN", "starting_structure": "a calculated one from the Alexandria database"}, "values": {"sites": {"La": {"Vzz_1e21_V_per_m2": -7.1, "asymmetry": 0.88, "isotope": "139La", "quadrupole_coupling_size_MHz": 35.3, "highest_NQR_line_MHz": 6.95}, "Ni": {"Vzz_1e21_V_per_m2": -1.37, "asymmetry": 0.51, "isotope": "61Ni", "quadrupole_coupling_size_MHz": 5.38, "highest_NQR_line_MHz": 2.81}, "In1": {"Vzz_1e21_V_per_m2": 9.3, "asymmetry": 0.74, "Vzz_axis": "at 50° to its shortest bond (to Ni)", "isotope": "115In", "quadrupole_coupling_size_MHz": 174, "highest_NQR_line_MHz": 27.6}, "In2": {"Vzz_1e21_V_per_m2": 11.0, "asymmetry": 0.65, "Vzz_axis": "along a", "isotope": "115In", "quadrupole_coupling_size_MHz": 206, "highest_NQR_line_MHz": 33.1}, "In3": {"Vzz_1e21_V_per_m2": -15.9, "asymmetry": 0.93, "Vzz_axis": "towards a neighbouring Ni", "isotope": "115In", "quadrupole_coupling_size_MHz": 297, "highest_NQR_line_MHz": 45.9}}}, "ground_state": {"method": "r²SCAN", "program": "our DFT code", "energy_above_hull_meV_per_atom": 10, "magnetic_order": "none"}, "notes_on_the_results": {"notes": ["By Löwdin's projections, In1's p orbital along the axis of Vzz holds 0.66 electrons, and the two across it 0.77 each on average; In2's p orbital along the axis of Vzz holds 0.63 electrons, and the two across it 0.78 each on average; In3's p orbital along the axis of Vzz holds 0.84 electrons, and the two across it 0.66 each on average. These counts move charge from anions to cations, so they compare only between sites with like neighbours, and to about 0.03 electron. In our tests an imbalance of under 0.2 electron followed the gradient poorly.", "At La and Ni, a coarser mesh of k-points may change the gradient by up to a quarter, or by 0.04 × 10²¹ V/m² where it is small.", "Where the asymmetry is near 1, Vzz's sign and axis say little."]}, "run_times": {"this_property": ["Our DFT code, r²SCAN single point with electric field gradients, 2 runs (20 atoms): 28 s (192 k-points) and 52 s (400 k-points) on 16 vCPUs (Intel Xeon).", "Our DFT code, r²SCAN single point (20 atoms, 192 k-points): 38 s on 16 vCPUs (AMD EPYC).", "Together these used 31 vCPU-minutes."]}}